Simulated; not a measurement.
{"formula": "La2Mn3Ge5", "space_group": "Ibam", "property": "relaxed structure and formation energy", "method": {"name": "r²SCAN", "program": "dft", "known_error": "On magnetic metals in our tests, it missed measured formation enthalpies by 0.08 eV per atom and volumes by 2% on average. Its competing phases and elements may have used any of our builds. Put on one zero, their energies agreed within 0.13 meV per atom in nine of ten, but about one magnetic run in fifty ended in another state."}, "notes": ["The hull is built from a list of measured and predicted phases of these elements, in the same method. Most of those were relaxed by a learned potential and then loosely by DFT, which in a few left the potential's cell as it was.", "In our tests the cohesive energies of 22 transition metals missed by 0.4 eV per atom on average, and a compound carries its elements' errors in proportion.", "The states at the Fermi level are averaged over about 0.1 eV.", "A label such as Mn1 counts that element's sites, in the structure's order.", "The formation energy is relative to double hcp La, antiferromagnetic δ-Mn (lower in r²SCAN than its usual form) and diamond Ge.", "Our list of phases has no other structure of this formula, so none was compared.", "r²SCAN can give a metal moments that are too large, or that the real one lacks, and can choose the wrong order."], "caution": "Some of these results are doubtful; see the notes after them.", "structure": {"cell": {"a": 10.2, "b": 12.62, "c": 6.098}, "sites": [["La", "8j", 0.2368, 0.3694, 0], ["Mn", "4a", 0, 0, 0.25], ["Mn", "8j", 0.0907, 0.6392, 0], ["Ge", "4b", 0.5, 0, 0.25], ["Ge", "8g", 0, 0.2181, 0.25], ["Ge", "8j", 0.1674, 0.1013, 0]], "relaxed_in": "r²SCAN", "before_relaxation": {"source": "a guess, made by putting other elements into a known structure and scaling its cell", "space_group": "Ibam", "cell": {"a": 10.026, "b": 12.075, "c": 6.113}, "sites": [["La", "8j", 0.2332, 0.3683, 0], ["Mn", "4a", 0, 0, 0.25], ["Mn", "8j", 0.1097, 0.6381, 0], ["Ge", "4b", 0.5, 0, 0.25], ["Ge", "8g", 0, 0.231, 0.25], ["Ge", "8j", 0.156, 0.1009, 0]]}}, "values": {"formation_energy_eV_per_atom": -0.52, "energy_above_hull_meV_per_atom": 84, "cohesive_energy_eV_per_atom": 4.21, "band_gap_eV": 0.0, "states_at_fermi_level_per_eV_per_atom": 0.45, "unenhanced_sommerfeld_coefficient_mJ_per_K2_per_mol_of_atoms": 1.07, "density_g_per_cm3": 6.82, "volume_Å3_per_atom": 19.63, "magnetic_order": "antiferromagnetic", "kind_of_order_is_decided_in_this_method": false, "net_moment_μB_per_formula_unit": 0.0, "dimensions_of_bonding": 3, "is_polar": false, "nearest_neighbours_Å": {"Mn–Ge": 2.5, "La–Ge": 3.08}, "neighbours": {"La": "10 Ge at 3.08 to 3.46 Å and 6 Mn (1 at 3.34, 3 at 3.40 and 2 at 3.50 Å)", "Mn1": "6 Ge (4 at 2.62 and 2 at 2.75 Å), 2 Mn at 3.05 Å and 4 La at 3.50 Å", "Mn2": "5 Ge (2 at 2.50, 1 at 2.51 and 2 at 2.53 Å) and 4 La (1 at 3.34 and 3 at 3.40 Å)", "Ge1": "4 Mn at 2.50 Å, 2 Ge at 3.05 Å and 4 La at 3.30 Å", "Ge2": "3 Mn (2 at 2.53 and 1 at 2.75 Å), 4 Ge (2 at 2.72 and 2 at 3.05 Å) and 4 La (2 at 3.28 and 2 at 3.44 Å)", "Ge3": "3 Mn (1 at 2.51 and 2 at 2.62 Å), 2 Ge at 2.72 Å and 4 La (1 at 3.08, 2 at 3.22 and 1 at 3.46 Å)"}, "lowest_mixture_of_other_formulas": [{"formula": "LaMn2Ge2", "space_group": "I4/mmm", "share_of_atoms": 0.75, "formation_energy_eV_per_atom": -0.653, "structure_is_from": "the Materials Project"}, {"formula": "La6Ge11", "space_group": "P2_1/c", "share_of_atoms": 0.142, "formation_energy_eV_per_atom": -0.808, "structure_is_from": "the Materials Project"}, {"formula": "Ge", "share_of_atoms": 0.108}], "energy_above_that_mixture_meV_per_atom": 84}, "notes_on_the_results": {"notes": ["DFT reaches this structure both by itself and after a learned potential has taken the relaxation's first steps. No distortion of lower symmetry was looked for, except any that an order of spins or orbitals brings, so the crystal may be unstable against one.", "The magnetic order is undecided, since the lowest states are too close to rank with confidence.", "A non-collinear magnetic order, of which none was calculated, is likely to be lower.", "In its magnetic order, a distortion strains the crystal by up to 0.9% and shifts atoms by up to 0.09 Å, which is averaged out in the structure that is given."]}, "run_times": {"relaxation_and_ground_state": ["The learned potential PET-OMat, first guess at the structure, which DFT may not use (20 atoms): 8 s on 4 vCPUs (AMD EPYC).", "r²SCAN single point, 2 runs (20 atoms, 32 k-points, spin-polarised): 46 to 49 s each on 4 vCPUs (Intel Xeon).", "r²SCAN single point, 19 runs (spin-polarised): from 11 s (20 atoms, 108 k-points, light settings) to 7.3 min (40 atoms, 128 k-points) on 16 vCPUs, summing to 20 min.", "r²SCAN relaxation, 4 runs (spin-polarised): from 28 s (20 atoms, 45 k-points, 5 steps) to 4.0 min (40 atoms, 60 k-points, 8 steps) on 16 vCPUs (Intel Xeon), summing to 7.5 min.", "r²SCAN single point with band energies (40 atoms, 128 k-points, bands at 194 k-points, spin-polarised): 14 min on 16 vCPUs (Intel Xeon).", "Together these used 11 vCPU-hours."]}}